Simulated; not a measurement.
{"formula": "In2S3", "space_group": "P2_1/m", "property": "refractive index and optical absorption", "method": {"name": "r²SCAN by independent particles, moved to HSE06's gap, without excitons, local fields, phonons or spin–orbit coupling", "program": "dft", "known_error": "In our tests on 54 crystals with direct gaps over 1.2 eV, it missed the refractive index measured below the gap by 3% on average, while Abbe numbers were about a quarter too high, and absorption near the edge was often only half the measured."}, "notes": ["The onsets share the error of HSE06's gap. In our tests on 150 semiconductors to which it gave 1 to 4 eV, HSE06 missed the measured gap by 0.3 eV on average, and was up to about 1 eV too narrow in ionic ones.", "The remaining notes are on the crystal's structure and ground state.", "The gap in r²SCAN is typically 20 to 30% too narrow, by our tests."], "caution": "The crystal's structure or ground state is in some doubt; see the notes after the results.", "values": {"refractive_index_at_long_wavelengths": 2.41, "electronic_permittivity": 5.82, "refractive_index_at_589_nm": 2.58, "refractive_index_at_589_nm_by_polarisation": {"at 6° from a": 2.5, "along b": 2.56, "nearly perpendicular to the ab plane": 2.67}, "birefringence_at_long_wavelengths": 0.135, "birefringence_at_589_nm": 0.17, "abbe_number": null, "onset_of_direct_absorption_at_1_per_μm_eV": 2.58, "onset_above_band_gap_eV": 0.26, "onset_of_direct_absorption_at_10_per_μm_eV": 3.38, "direct_absorption_at_589_nm_per_μm": 0, "efficiency_of_an_ideal_solar_cell_0.5_μm_thick_by_direct_absorption_percent": 10.4}, "measured": ["Measured on In2S3 (I41/amd): electronic permittivity 6.5.", "Measured on In2S3 (β, I41/amd): electronic permittivity 6.5 (300 K, n-type).", "Measured on In2S3 (γ, P-3m1): refractive index 3.06 (300 K, As-doped).", "Measured on In2S3 (γ, P-3m1): refractive index 2.84 (300 K, Sb-doped)."], "structure": {"cell": {"a": 6.588, "b": 3.945, "c": 11.343, "beta": 120.45}, "sites": [["In", "2e", 0.2231, 0.25, 0.121], ["In", "2e", 0.2068, 0.25, 0.4838], ["S", "2e", 0.4656, 0.25, 0.3665], ["S", "2e", 0.7715, 0.25, 0.013], ["S", "2e", 1.0566, 0.25, 0.6538]], "relaxed_in": "r²SCAN", "starting_structure": "a calculated one from the Open Quantum Materials Database"}, "ground_state": {"method": "r²SCAN", "program": "dft", "energy_above_hull_meV_per_atom": 35, "magnetic_order": "none"}, "notes_on_the_results": {"notes": ["Every transition is moved up by 0.48 eV, which makes the least direct gap 2.44 eV, as in HSE06. The band gap in HSE06 is 2.32 eV, and without phonons nothing is absorbed between the two.", "The transition across r²SCAN's least direct gap, at Γ, is allowed: its Kane energy 2|p|²/m is 1.53 eV, as a mean over polarisations. That is summed over the 2 transitions within about 0.03 eV of the lowest.", "Some polarisation reaches 1 per μm at 2.46 eV, and at 2.71 eV all of them do, a spread of 0.24 eV. The first polarisation lies nearly perpendicular to the ab plane and the last along b, 90° apart.", "Up to 9 eV, the mean ε₂, smoothed by 0.1 eV, has peaks of 9.8 at 5.4 eV and 7.9 at 7.1 eV.", "The mean index rises by 0.1814 from 656 to 486 nm, for an Abbe number of 8.7, which doesn't count, since the crystal absorbs at or near those wavelengths.", "Sunlight (AM1.5G) offers 8.6 mA/cm² above the band gap of 2.32 eV, of which a film 500 nm thick on a mirror, with no reflection at its front, absorbs 5.6 by direct transitions. With only the radiative loss of a perfect absorber with that gap, a film's efficiency would be 10.4%.", "The remaining notes are on the crystal's structure and ground state.", "The crystal's relaxation moved far from the starting structure.", "The crystal lies 35 meV per atom above another structure of this formula, a measured one (COD 4000813) in space group I4_1/amd."]}, "run_times": {"this_property": ["HSE06 single point with band energies, 2 runs (10 atoms, 36 k-points): 14 s (bands at 6 k-points) and 14 s (bands at 1 k-point) on 16 vCPUs (AMD EPYC).", "r²SCAN single point with independent-particle optics (10 atoms, 72 k-points, 91 bands, k·p interpolation between the k-points): 38 s on 4 vCPUs (AMD EPYC).", "r²SCAN single point with independent-particle optics (10 atoms, 72 k-points, 1 k-point for the optics, 18 empty bands): 11 s on 4 vCPUs (AMD EPYC).", "Together these used 11 vCPU-minutes."]}}